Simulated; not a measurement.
{"formula": "CoSn2", "space_group": "Fm-3m", "property": "relaxed structure and formation energy", "method": {"name": "r²SCAN", "program": "dft", "known_error": "On alloys and other crystals with few anions or none in our tests, it missed measured formation enthalpies by 0.05 eV per atom and volumes by 1.5% on average. Its competing phases and elements may have used any of our builds. Put on one zero, their energies agreed within 0.13 meV per atom in nine of ten, but about one magnetic run in fifty ended in another state."}, "notes": ["A learned potential took the relaxation's first steps, and DFT finished it. No distortion of lower symmetry was looked for, except any that an order of spins or orbitals brings, so the crystal may be unstable against one.", "The values with spin–orbit coupling rest on a further run, with no atom moved. All the others leave it out.", "The hull is built from a list of measured and predicted phases of these elements, in the same method. Most of those were relaxed by a learned potential and then loosely by DFT, which in a few left the potential's cell as it was.", "In our tests the cohesive energies of 22 transition metals missed by 0.4 eV per atom on average, and a compound carries its elements' errors in proportion.", "The states at the Fermi level are averaged over about 0.1 eV.", "The formation energy is relative to ferromagnetic fcc Co (lower in r²SCAN than its usual form) and grey Sn.", "r²SCAN puts the magnetic metals Cr, Fe and Co too low in energy beside many of their compounds, so one that has been made can seem unstable, most of all where that element is among its competing phases. In our tests, the formation energies of CoSb, Co₂P, Zr₂Co, HfCo₂, FeGe, FeSi and Cr₃Si lay about 0.1 to 0.2 eV per atom above measured ones, but those of Pt's alloys with Cr or Fe (CrPt₃, FePt, FePt₃ and Fe₃Pt) lay about as far below. r²SCAN puts grey tin, the reference for Sn, about 0.1 eV per atom too far below white tin, the metal (against the real difference in Mehl et al., arXiv:2010.07168). So a metal's formation energy can be about 0.1 eV too high for each Sn atom, as our fit to measured intermetallics also finds, with a wide scatter. That changes its energy above the hull only where elemental Sn is a competing phase."], "values": {"formation_energy_eV_per_atom": 0.058, "energy_above_hull_meV_per_atom": 58, "cohesive_energy_eV_per_atom": 3.69, "band_gap_eV": 0.0, "states_at_fermi_level_per_eV_per_atom": 0.56, "unenhanced_sommerfeld_coefficient_mJ_per_K2_per_mol_of_atoms": 1.33, "density_g_per_cm3": 8.5, "volume_Å3_per_atom": 19.29, "magnetic_order": "none", "formation_energy_with_spin_orbit_eV_per_atom": 0.059, "band_gap_with_spin_orbit_eV": 0.0, "states_at_fermi_level_with_spin_orbit_per_eV_per_atom": 0.56, "dimensions_of_bonding": 3, "is_polar": false, "nearest_neighbours_Å": {"Co–Sn": 2.66}, "neighbours": {"Co": "8 Sn at 2.66 Å [cube]", "Sn": "4 Co at 2.66 Å and 6 Sn at 3.07 Å"}, "lowest_mixture_of_other_formulas": [{"formula": "Sn", "share_of_atoms": 0.667}, {"formula": "Co", "share_of_atoms": 0.333}], "energy_above_that_mixture_meV_per_atom": 58}, "measured": ["Measured on CoSn2 (I4/mcm): volume 18.42 Å³/atom (diffraction)."], "structure": {"cell": {"a": 6.141}, "sites": [["Co", "4a", 0, 0, 0], ["Sn", "8c", 0.25, 0.25, 0.25]], "relaxed_in": "r²SCAN", "before_relaxation": {"source": "a calculated one from the Alexandria database", "space_group": "Fm-3m", "cell": {"a": 6.205}, "sites": [["Co", "4a", 0, 0, 0], ["Sn", "8c", 0.25, 0.25, 0.25]]}}, "notes_on_the_results": {"notes": ["Another structure of this formula, one built by analogy with a form of RhSn₂, in space group Cmce, lies 13 meV per atom above the crystal.", "Another structure of this formula, a measured one (COD 1524261) in space group I4/mcm, lies 56 meV per atom above the crystal.", "The relaxed crystal is itself among the listed phases, one built by analogy with a form of IrSn₂.", "No lower state came from starting with parallel or opposed spins."]}, "run_times": {"relaxation_and_ground_state": ["The learned potential PET-OMat, first guess at the structure, which DFT may not use (3 atoms): 11 s on 4 vCPUs (AMD EPYC).", "r²SCAN single point, 7 runs: from 4 s (3 atoms, 6×6×6 k-mesh, spin-polarised) to 9 s (6 atoms, 256 k-points, spin-polarised, light settings) on 4 vCPUs (AMD EPYC), summing to 40 s.", "r²SCAN relaxation, 2 runs (3 atoms, 4 steps): 6 s (9×9×9 k-mesh) and 10 s (15×15×15 k-mesh) on 4 vCPUs (AMD EPYC).", "r²SCAN single point with band energies (3 atoms, 9×9×9 k-mesh, bands at 132 k-points): 6 s on 4 vCPUs (AMD EPYC).", "r²SCAN single point with density of states (3 atoms, 13×13×13 k-mesh): 8 s on 4 vCPUs (AMD EPYC).", "r²SCAN+SOC single point with density of states (3 atoms, 13×13×13 k-mesh): 15 s on 4 vCPUs (AMD EPYC).", "Together these used 6.4 vCPU-minutes."]}}